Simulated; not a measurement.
{"material": "amorphous Si₇₁Al₁₅B₁₄ oxide", "family": "silicate glasses and oxynitrides", "design": {"base": "Si", "second": "B", "second_percent": 14, "third": "Al", "third_percent": 15, "fourth": null, "fourth_percent": 0, "nitrogen": 0}, "nominal_atomic_percent": {"Al": 5.25, "B": 4.9, "O": 64.97, "Si": 24.87}, "method": "One cell of this glass, which learned potentials quenched from the melt and DFT then relaxed. One cell's values scatter about the glass's. Springs kept the hot anions from pairing. So fast a quench leaves more disorder than a real glass has, and the composition may really crystallise or unmix. VASP then calculated the cells in r²SCAN+rVV10 at one k-point, without spin. A cell counts as relaxed if no force is over 0.15 eV/Å. A learned potential proposes how the ions follow a strain or a field, and directions in which it slides are pinned. That can leave one cell's modulus a fifth too high. The moduli are Voigt's averages, an upper bound. Neighbours are counted within 1.32 times the cation's usual distance to its three nearest anions, and their means are over the cations. The mean bond length averages each kind of bond's median. The formation energy is from the elements' crystals and molecules, whose runs had their own cutoff and k-meshes, with no correction. The electrons' responses are plain r²SCAN's. The spectrum is of independent electrons on a finer mesh, with the empty bands raised by HSE06's shift. Tauc's line is fitted where α is 30,000 to 200,000 per cm, and no gap is given where it ends well below the cells' lowest transitions. The index is at 633 nm, from ε∞ in a finite field, with that spectrum's dispersion.", "check_against_measurements": {"summary": "Against measurements on dense films and bulk glasses of oxides and oxynitrides, this method's mean error, and its root-mean-square error in a change, were: density 1% low and 5% (45 cases); Young's modulus 18% low and 21% (29 cases); index 1% high and 3% (34 cases); dielectric constant κ 3% low and 37% (76 cases); Tauc gap 13% low and 23% (31 cases, and 1 with no value). Over amorphous materials of all sorts, they were 1% high and 2% for 50 bond lengths, and 1% high and 13% for 53 coordination numbers. No formation energy or thermal conductivity was compared.", "properties": {"density": {"bar": "met", "least_change_taken_as_resolved": "12%"}, "Young's modulus": {"bar": "missed, with an error in a change of 21% (23% among films), against a bar of 11% and 64% for predicting no change", "least_change_taken_as_resolved": "26%"}, "refractive index": {"bar": "missed, with an error in a change of 4.1% among films, against a bar of 3.5% and 19% for predicting no change", "least_change_taken_as_resolved": "7%"}, "dielectric constant κ": {"bar": "missed, with an error in a change of 37% (45% among films), against a bar of 15% and 90% for predicting no change", "least_change_taken_as_resolved": "45%"}, "Tauc gap": {"bar": "missed, with an error in a change of 23%, against a bar of 9% and 39% for predicting no change", "least_change_taken_as_resolved": "26%"}, "mean bond length": {"bar": "missed, with an error in a change of 2.7% among films, against a bar of 2% and 22% for predicting no change", "least_change_taken_as_resolved": "4%"}, "mean coordination number": {"bar": "missed, with an error in a change of 13% (15% among films), against a bar of 10% and 69% for predicting no change", "least_change_taken_as_resolved": "17%"}}}, "atoms_in_the_cell": {"Al": 5, "B": 5, "O": 65, "Si": 25}, "density_g_per_cm3": 2.314, "youngs_modulus_gpa": 68.154, "mean_coordination": 3.829, "mean_bond_length_angstrom": 1.607, "formation_energy_ev_per_atom": -2.92, "static_dielectric_constant": 4.26, "refractive_index": 1.497, "tauc_gap_ev": 6.981, "bulk_modulus_gpa": 46.561, "shear_modulus_gpa": 27.13, "electronic_dielectric_constant": 2.217, "hse06_gap_between_levels_at_gamma_ev": 6.056, "failures": [], "structure_from_the_learned_potential": {"cubic_cell_side_angstrom": 11.154, "positions_angstrom": {"Al": [[0.303, 7.242, 6.631], [4.545, 5.244, 2.933], [3.911, 7.751, 1.865], [9.954, 5.003, 1.106], [6.592, 6.207, 8.305]], "B": [[11.076, 2.826, 0.121], [7.258, 7.712, 6.077], [2.437, 0.698, 4.12], [10.326, 9.379, 3.023], [4.748, 4.219, 9.291]], "O": [[6.7, 8.294, 4.944], [8.965, 10.713, 5.367], [5.649, 1.563, 7.544], [7.972, 6.36, 3.179], [5.864, 0.516, 2.483], [11.072, 8.935, 6.216], [0.442, 3.147, 6.491], [4.11, 3.016, 9.093], [6.098, 4.656, 2.561], [4.021, 5.504, 6.181], [8.68, 9.328, 10.205], [5.895, 7.595, 9.071], [0.56, 7.332, 8.399], [7.941, 3.234, 9.652], [8.061, 4.034, 4.361], [3.162, 6.947, 8.107], [3.723, 4.218, 4.021], [8.248, 1.121, 3.163], [0.387, 0.482, 6.567], [6.751, 6.624, 6.614], [1.734, 1.701, 4.689], [5.577, 4.774, 8.428], [0.09, 4.129, 0.43], [1.165, 11.018, 1.408], [1.454, 4.884, 8.188], [0.363, 8.823, 2.675], [4.457, 4.864, 10.509], [1.908, 10.613, 3.866], [3.74, 0.929, 3.801], [9.196, 8.637, 3.08], [4.743, 7.118, 3.341], [7.921, 10.508, 1.249], [9.834, 10.245, 7.962], [2.802, 8.996, 1.892], [6.042, 9.516, 10.858], [9.931, 6.669, 1.399], [3.272, 0.728, 7.977], [8.123, 5.754, 9.03], [8.027, 4.062, 7.057], [5.779, 0.186, 5.231], [2.389, 11.098, 10.316], [9.827, 2.258, 0.14], [1.836, 7.027, 5.822], [4.023, 9.522, 9.147], [8.62, 4.224, 1.806], [4.221, 8.078, 5.831], [7.635, 1.866, 5.856], [2.151, 6.265, 10.383], [7.31, 10.76, 7.297], [10.671, 5.683, 6.481], [10.928, 10.842, 10.284], [7.633, 7.925, 1.079], [5.821, 3.728, 5.543], [0.983, 2.002, 11.029], [10.26, 1.774, 4.683], [3.522, 5.954, 1.565], [4.835, 9.575, 3.65], [7.325, 1.785, 0.664], [10.169, 4.017, 8.53], [4.313, 7.606, 0.02], [1.566, 9.93, 8.118], [10.313, 10.721, 3.238], [8.541, 0.717, 9.673], [3.584, 2.882, 6.467], [8.34, 8.392, 6.652]], "Si": [[8.589, 9.964, 6.723], [5.07, 0.03, 3.796], [7.393, 3.481, 5.713], [1.591, 9.864, 2.462], [8.716, 7.379, 2.187], [9.392, 0.54, 4.137], [7.644, 4.768, 2.973], [3.277, 6.891, 6.465], [1.043, 0.386, 11.058], [0.087, 4.47, 7.37], [8.568, 4.296, 8.565], [6.58, 0.819, 6.482], [1.77, 6.375, 8.788], [5.067, 8.584, 9.947], [2.852, 10.603, 8.863], [7.557, 9.3, 0.244], [9.494, 10.589, 9.621], [0.307, 10.154, 7.151], [4.136, 2.088, 7.767], [4.241, 4.054, 5.539], [5.147, 8.244, 4.534], [3.576, 6.042, 11.066], [7.343, 0.724, 1.887], [8.385, 2.043, 10.616], [0.423, 1.813, 5.622]]}}, "structure_relaxed_by_dft": {"cubic_cell_side_angstrom": 11.148, "positions_angstrom": {"Al": [[0.284, 7.247, 6.625], [4.548, 5.241, 2.927], [3.934, 7.749, 1.859], [9.961, 5.017, 1.108], [6.585, 6.197, 8.285]], "B": [[11.079, 2.826, 0.13], [7.267, 7.701, 6.07], [2.441, 0.689, 4.133], [10.317, 9.372, 3.033], [4.736, 4.216, 9.279]], "O": [[6.707, 8.297, 4.94], [8.964, 10.711, 5.366], [5.641, 1.552, 7.533], [7.963, 6.354, 3.183], [5.861, 0.519, 2.48], [11.046, 8.938, 6.207], [0.448, 3.144, 6.503], [4.106, 3.005, 9.087], [6.098, 4.646, 2.551], [4.01, 5.512, 6.178], [8.676, 9.316, 10.199], [5.886, 7.588, 9.043], [0.539, 7.334, 8.396], [7.943, 3.239, 9.643], [8.058, 4.026, 4.355], [3.153, 6.962, 8.108], [3.722, 4.218, 4.019], [8.241, 1.13, 3.162], [0.375, 0.488, 6.579], [6.765, 6.601, 6.594], [1.727, 1.693, 4.692], [5.57, 4.774, 8.419], [0.093, 4.139, 0.424], [1.17, 10.991, 1.415], [1.458, 4.895, 8.189], [0.363, 8.806, 2.704], [4.431, 4.867, 10.492], [1.915, 10.595, 3.877], [3.748, 0.921, 3.831], [9.18, 8.635, 3.087], [4.759, 7.104, 3.337], [7.92, 10.513, 1.24], [9.831, 10.239, 7.963], [2.802, 8.969, 1.899], [6.042, 9.514, 10.837], [9.912, 6.685, 1.381], [3.26, 0.721, 7.959], [8.113, 5.761, 9.02], [8.035, 4.06, 7.051], [5.796, 0.162, 5.225], [2.385, 11.083, 10.302], [9.825, 2.26, 0.141], [1.826, 7.043, 5.831], [4.024, 9.515, 9.129], [8.634, 4.226, 1.805], [4.225, 8.08, 5.825], [7.631, 1.864, 5.856], [2.137, 6.29, 10.386], [7.316, 10.747, 7.298], [10.67, 5.677, 6.474], [10.925, 10.832, 10.286], [7.603, 7.93, 1.093], [5.819, 3.737, 5.55], [0.987, 1.992, 11.046], [10.252, 1.781, 4.69], [3.533, 5.959, 1.562], [4.838, 9.562, 3.634], [7.321, 1.797, 0.663], [10.169, 4.025, 8.533], [4.318, 7.607, 0.012], [1.57, 9.91, 8.098], [10.304, 10.72, 3.239], [8.543, 0.72, 9.668], [3.579, 2.886, 6.465], [8.345, 8.382, 6.655]], "Si": [[8.598, 9.955, 6.72], [5.077, 0.024, 3.793], [7.391, 3.48, 5.711], [1.595, 9.842, 2.475], [8.698, 7.381, 2.189], [9.385, 0.547, 4.136], [7.645, 4.76, 2.967], [3.272, 6.901, 6.466], [1.048, 0.375, 11.064], [0.092, 4.471, 7.373], [8.567, 4.303, 8.562], [6.581, 0.808, 6.479], [1.761, 6.39, 8.789], [5.069, 8.579, 9.927], [2.847, 10.592, 8.851], [7.552, 9.3, 0.244], [9.492, 10.581, 9.622], [0.304, 10.149, 7.146], [4.128, 2.078, 7.759], [4.238, 4.059, 5.54], [5.154, 8.237, 4.526], [3.565, 6.047, 11.059], [7.339, 0.734, 1.883], [8.384, 2.051, 10.61], [0.421, 1.815, 5.629]]}}, "run_times": ["melt and quench on the learned potential PET-MAD-S 1.6 (with VASP's single points, to correct its pressure), 6 runs (97 to 100 atoms): 7,512 to 8,473 s each on 4 vCPUs (AMD EPYC).", "r²SCAN+rVV10 relaxation in VASP, 6 runs (97 to 100 atoms): 261 to 534 s each on 16 vCPUs (AMD EPYC, Intel Xeon).", "r²SCAN response to a field in VASP, 4 runs (100 atoms): 771 to 2,085 s each on 16 vCPUs (AMD EPYC, Intel Xeon).", "r²SCAN+rVV10 force constants in VASP, 4 runs (100 atoms): 481 to 674 s each on 16 vCPUs (AMD EPYC, Intel Xeon).", "r²SCAN+rVV10 elastic constants in VASP, 6 runs (97 to 100 atoms): 608 to 1,495 s each on 16 vCPUs (AMD EPYC, Intel Xeon).", "HSE06 levels in VASP, 4 runs (100 atoms): 131 to 244 s each on 16 vCPUs (AMD EPYC, Intel Xeon).", "r²SCAN optical spectrum in VASP, 4 runs (100 atoms): 560 to 792 s each on 16 vCPUs (AMD EPYC).", "r²SCAN response to a field in VASP (again, by damped steps, as the Born charges had missed their sum rule), 3 runs (100 atoms): 1,001 to 2,677 s each on 16 vCPUs (AMD EPYC, Intel Xeon)."]}